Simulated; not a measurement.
{"formula": "C12H12CdO6", "space_group": "C222_1", "property": "band gap", "method": {"name": "HSE06, without phonons or spin–orbit coupling, but for the values that name the coupling", "program": "dft", "known_error": "In our tests on 150 semiconductors to which it gave 1 to 4 eV, HSE06 missed the measured gap by 0.3 eV on average, and was up to about 1 eV too narrow in ionic ones."}, "notes": ["HSE06's band edges were sought on its k-mesh, at points where the ground state's bands lie at or near their edges, and where its own levels pointed to a narrower gap. So a place that symmetry doesn't fix is usually taken from those bands, and is only rough.", "Coordinates of k are in the reciprocal axes of the conventional cell."], "structure": {"cell": {"a": 5.301, "b": 11.944, "c": 18.609}, "sites": [["Cd", "4a", 0.0508, 0, 0], ["H", "4b", 0, 0.5374, 0.25], ["H", "4b", 0, 0.951, 0.25], ["H", "8c", 0.0661, 0.2276, 0.1241], ["H", "8c", 0.0055, 0.4299, 0.5696], ["H", "8c", 0.1406, 0.3141, 0.5462], ["H", "8c", 0.1751, 0.4549, 0.3406], ["H", "8c", 0.2115, 0.1379, 0.3294], ["C", "4b", 0, 0.628, 0.25], ["C", "4b", 0, 0.8599, 0.25], ["C", "8c", 0.0377, 0.3174, 0.1242], ["C", "8c", 0.1649, 0.3147, 0.7945], ["C", "8c", 0.1684, 0.1974, 0.7948], ["C", "8c", 0.1528, 0.3644, 0.339], ["C", "8c", 0.2245, 0.3803, 0.0826], ["O", "8c", 0.1259, 0.173, 0.5418], ["O", "8c", 0.1667, 0.3948, 0.5562], ["O", "8c", 0.2416, 0.4867, 0.0877]], "relaxed_in": "r²SCAN+rVV10", "starting_structure": "a measured one from the Crystallography Open Database"}, "values": {"band_gap_eV": 3.3, "gap_type": "indirect", "valence_top_at": "near k = (0.33, 1, 0)", "conduction_bottom_at": "zone-boundary point k = (0, 1, 0)", "least_direct_gap_eV": 3.47, "least_direct_gap_at": "near k = (0.13, 1, 0)", "band_gap_with_spin_orbit_eV": 3.3}, "ground_state": {"method": "r²SCAN+rVV10", "program": "dft", "energy_above_hull_meV_per_atom": 153, "band_gap_eV": 2.6, "magnetic_order": "none"}, "notes_on_the_results": {"notes": ["Spin–orbit coupling doesn't change the gap in r²SCAN on this structure, and so is taken not to change HSE06's.", "The remaining notes are on the crystal's structure and ground state.", "Its volume ends 6% smaller than in the measured structure from which it began. The calculation leaves out thermal and zero-point expansion."]}, "run_times": {"this_property": ["HSE06 single point with band energies (62 atoms, 20 k-points, bands at 6 k-points): 81 s on 32 vCPUs (AMD EPYC).", "r²SCAN single point, 2 runs (62 atoms): 15 s (24 k-points) and 30 s (96 k-points) on 16 vCPUs (AMD EPYC).", "r²SCAN single point with band energies, 3 runs (62 atoms, 24 k-points): from 24 s (bands at 15 k-points) to 54 s (bands at 35 k-points) on 16 vCPUs (AMD EPYC), summing to 1.9 min.", "r²SCAN+SOC single point with band energies (62 atoms, 24 k-points, with a search for the band edges over many further k-points): 2.7 min on 16 vCPUs (AMD EPYC).", "Together these used 2.1 vCPU-hours.", "Of these, the runs added for a study of the band edges with spin–orbit coupling (methods run: r²SCAN, r²SCAN+SOC) used 85 vCPU-minutes.", "A calculation may also rest on runs that weren't added for it."]}}